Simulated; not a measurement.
{"formula": "RbNaIrCl6", "space_group": "P312", "property": "magnetic ground state among collinear orders", "method": {"name": "r²SCAN+rVV10", "program": "The DFT code, and the DFT code for spin–orbit coupling, in r²SCAN's locally collinear form", "known_error": "On insulators without a U in our tests, it told rightly whether a magnet has a net moment or is an antiferromagnet in 124 of 135, missed measured ordered moments by 0.4 μB on average, and gave an order to 9 of 22 that really have none. Its competing phases and elements may have used any of our builds. Put on one zero, their energies agreed within 0.13 meV per atom in nine of ten, but about one magnetic run in fifty ended in another state."}, "notes": ["The moments are spins alone, and a site's is that within a sphere whose radius is about 0.4 of its atom's shortest bond. That holds only a third to three quarters of a 4d or 5d ion's spin.", "The values with spin–orbit coupling rest on a further run, with no atom moved and the spins started along c. All the others leave it out.", "The ground state's two gaps alone don't show whether spin–orbit coupling has inverted the bands.", "Without a U, the gap in r²SCAN+rVV10 of a compound with moments on an open d shell can be several times too narrow.", "The magnetic orders were compared without spin–orbit coupling, which is strong on Ir, and can change which is lowest."], "caution": "Some of these results are doubtful; see the notes after them.", "structure": {"cell": {"a": 6.722, "c": 6.854}, "sites": [["Rb", "1a", 0, 0, 0], ["Na", "1d", "1/3", "2/3", 0.5], ["Ir", "1f", "2/3", "1/3", 0.5], ["Cl", "6l", 0.387, 0.0473, 0.6961]], "relaxed_in": "r²SCAN+rVV10", "starting_structure": "a calculated one from the Alexandria database"}, "values": {"magnetic_order": "antiferromagnetic", "kind_of_order_is_decided_in_this_method": true, "net_moment_μB_per_formula_unit": 0.0, "site_moments_μB": {"Ir": [0.55, -0.55], "Cl": [0.03, -0.03]}, "with_spin_orbit": {"sizes_of_spin_moments_μB": {"Ir": 0.09}}, "without_it_on_the_same_k_points": {"sizes_of_spin_moments_μB": {"Ir": 0.55}}, "list_of_orders": [{"order": "the ground state's order (spins opposed in 2/3 of the Ir–Ir pairs at 6.72 Å and all at 6.85 Å)", "energy_meV_per_magnetic_atom": -2.9}, {"order": "spins opposed in none of the Ir–Ir pairs at 6.72 Å and all at 6.85 Å", "energy_meV_per_magnetic_atom": -2.4}, {"order": "spins opposed in 2/3 of the Ir–Ir pairs at 6.72 Å and none at 6.85 Å", "energy_meV_per_magnetic_atom": -0.4}, {"order": "parallel spins", "energy_meV_per_magnetic_atom": 0}]}, "ground_state": {"method": "r²SCAN+rVV10", "program": "The DFT code, and the DFT code for spin–orbit coupling, in r²SCAN's locally collinear form", "energy_above_hull_meV_per_atom": 82}, "notes_on_the_results": {"notes": ["By their coarse meshes of k-points, the list's energies can be several meV off.", "Spins are opposed in 2/3 of the Ir–Ir pairs at 6.72 Å and in all at 6.85 Å. The spins form alternating (101) layers, 4.4 Å apart. With its spins parallel, the net moment is 1.00 μB per formula unit, which counts the spin outside the spheres too.", "This is the lowest state found from five collinear starts. The list's distances and energies, per Ir, are from rougher runs with fewer k-points, on the structure relaxed from parallel spins. With the full k-points, and relaxed only where that promised a gain, this state lies 3.1 meV per Ir below parallel spins. Relaxing this order promised next to no gain, so its structure is the one to which the parallel start relaxed. The list leaves out the state without moments, which lies at +141.", "The two runs' gaps are 0.54 eV with the coupling and 0.29 eV without it. The gap with the coupling is given as it stands, so its difference from the ground state's own gap includes the change of PAW data.", "With spin–orbit coupling, Ir's spin density can point many ways within each atom, and r²SCAN has no unique form for that. The run with it takes the locally collinear form, which follows the spin's direction at each point. The gap and Ir's spin can depend strongly on that choice, and on the code. The projected form, which is the DFT code's default and takes only the spin along one axis, tends to give narrower gaps, and the multicollinear form wider ones. None is known to be the most accurate.", "The integral of the spin density's size, whatever its direction, is 1.09 μB per formula unit with the coupling and 1.08 without it."]}}